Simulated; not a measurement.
{"formula": "CsK2Sb2Br9", "space_group": "P-3m1", "property": "refractive index and optical absorption", "method": {"name": "r²SCAN+rVV10 by independent particles, moved to HSE06's gap, without excitons, local fields, phonons or spin–orbit coupling", "program": "dft", "known_error": "In our tests on 54 crystals with direct gaps over 1.2 eV, it missed the refractive index measured below the gap by 3% on average, while Abbe numbers were about a quarter too high, and absorption near the edge was often only half the measured."}, "notes": ["If p, d or f levels of Sb form a band edge, spin–orbit coupling mixes them, which can shrink the spread between polarisations.", "The onsets share the error of HSE06's gap. In our tests on 31 oxides and halides of Zn, Cd, Ga, In, Ge, Sn or Sb, HSE06's gap was nearly always narrower than the measured one, by 0.55 eV on average.", "The remaining notes are on the crystal's structure and ground state.", "The gap of a halide in r²SCAN+rVV10 is typically 25 to 35% too narrow, by our tests.", "With spin–orbit coupling a gap in r²SCAN+rVV10 is usually too narrow, so it needn't be nearer the real one than the gap without."], "caution": "Some of these results are doubtful; see the notes after them.", "values": {"refractive_index_at_long_wavelengths": 2.19, "electronic_permittivity": 4.78, "refractive_index_at_589_nm": 2.47, "refractive_index_at_589_nm_by_polarisation": {"across c": 2.46, "along c": 2.5}, "birefringence_at_long_wavelengths": 0.022, "birefringence_at_589_nm": 0.046, "abbe_number": null, "onset_of_direct_absorption_at_1_per_μm_eV": 2.33, "onset_above_band_gap_eV": 0.06, "onset_of_direct_absorption_at_10_per_μm_eV": 2.68, "direct_absorption_at_589_nm_per_μm": 0, "efficiency_of_an_ideal_solar_cell_0.5_μm_thick_by_direct_absorption_percent": 15.0}, "structure": {"cell": {"a": 7.762, "c": 9.549}, "sites": [["Cs", "1a", 0, 0, 0], ["K", "2d", "1/3", "2/3", 0.3452], ["Sb", "2d", "1/3", "2/3", 0.8076], ["Br", "3e", 0.5, 0, 0], ["Br", "6i", 0.1675, 0.8325, 0.655]], "relaxed_in": "r²SCAN+rVV10", "starting_structure": "a calculated one, made by putting other elements into a structure from the Materials Project or the Crystallography Open Database and relaxing it with the learned potential PET-OMat"}, "ground_state": {"method": "r²SCAN+rVV10", "program": "dft", "energy_above_hull_meV_per_atom": 32, "magnetic_order": "none"}, "notes_on_the_results": {"notes": ["Every transition is moved up by 0.36 eV, which makes the least direct gap 2.29 eV, as in HSE06. That is also its band gap, to within 0.02 eV.", "The transition across r²SCAN+rVV10's least direct gap, at Γ, is allowed: its Kane energy 2|p|²/m is 2.39 eV, as a mean over polarisations (0.00 across c and 7.2 along c).", "Some polarisation reaches 1 per μm at 2.29 eV, and at 2.59 eV all of them do, a spread of 0.30 eV. By axis, it is first reached at 2.59 eV across c and 2.29 eV along c.", "Up to 9 eV, the mean ε₂, smoothed by 0.1 eV, has peaks of 5.7 at 3.1 eV, 3.6 at 4.3 eV, 4.8 at 5.2 eV and 4.9 at 8.5 eV.", "The mean index rises by 0.4354 from 656 to 486 nm, for an Abbe number of 3.4, which doesn't count, since the crystal absorbs at or near those wavelengths.", "Sunlight (AM1.5G) offers 9.3 mA/cm² above the band gap of 2.28 eV, of which a film 500 nm thick on a mirror, with no reflection at its front, absorbs 8.2. With only the radiative loss of a perfect absorber with that gap, a film's efficiency would be 15.0%.", "Spin–orbit coupling, which is left out, narrows the least direct gap by 0.11 eV, and may move the onsets by as much."]}, "run_times": {"this_property": ["HSE06 single point with band energies (14 atoms, 18 k-points, bands at 2 k-points): 15 s on 16 vCPUs (AMD EPYC).", "r²SCAN+rVV10 single point with independent-particle optics (14 atoms, 36 k-points, 145 bands, k·p interpolation between the k-points): 42 s on 4 vCPUs (Intel Xeon).", "r²SCAN+rVV10 single point with independent-particle optics (14 atoms, 36 k-points, 1 k-point for the optics, 29 empty bands): 31 s on 4 vCPUs (Intel Xeon).", "Together these used 8.9 vCPU-minutes."]}}